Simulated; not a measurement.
{"formula": "Y6RhAu5", "space_group": "Immm", "property": "Bader charges", "method": {"name": "r²SCAN, with Bader's analysis of the density", "program": "our DFT code", "known_error": "In our tests on over 100 crystals, our DFT code's and VASP's mean charges of an element differed by 0.01 e in the median, and by about 0.3 e at most, in perchlorates, where our DFT code's match a calculation with all the electrons."}, "notes": ["A Bader charge is not an oxidation state: in a salt it's usually smaller, and in an alloy it also counts how the atoms share the space.", "Our own script averages the atoms' charges, and gives any maximum of the density on a bond between two like atoms of a non-metal or metalloid to those atoms.", "Electrons between the atoms, as in an electride, count as an atom's unless the density has a maximum there.", "The values leave out spin–orbit coupling."], "structure": {"cell": {"a": 5.021, "b": 7.166, "c": 15.043}, "sites": [["Y", "4g", 0, 0.2423, 0], ["Y", "8l", 0, 0.2542, 0.3364], ["Rh", "2b", 0, 0.5, 0.5], ["Au", "2c", 0.5, 0.5, 0], ["Au", "4i", 0, 0, 0.1673], ["Au", "4j", 0.5, 0, 0.3355]], "relaxed_in": "r²SCAN", "starting_structure": "a calculated one from the Alexandria database"}, "values": {"mean_charges_e": {"Y": 1.71, "Rh": -1.82, "Au": -1.69}, "mean_basin_volumes_Å3": {"Y": 15.4, "Rh": 28.6, "Au": 29.9}}, "ground_state": {"method": "r²SCAN", "program": "our DFT code", "energy_above_hull_meV_per_atom": 45, "magnetic_order": "none"}, "run_times": {"this_property": ["Our DFT code, r²SCAN single point with Bader charges (12 atoms, 320 k-points): 39 s on 4 vCPUs (AMD EPYC)."]}}